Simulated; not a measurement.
{"formula": "Sb4O6I", "space_group": "C2/m", "property": "orbital make-up of the electronic states", "method": {"name": "r²SCAN+rVV10, with Löwdin's projections of the states", "program": "our DFT code", "known_error": "In our tests on 61 crystals, our DFT code and VASP agreed within 0.05 eV on a centre and 1 point on a share nine times in ten, but another choice of orbitals often changes a share by 10 to 60% of itself, and typically moves a centre by 0.1 eV, or by 0.3 for an early metal's d and 0.7 for a metal's p."}, "notes": ["Our DFT code projects the states on free atoms' orbitals, made orthogonal by Löwdin's method, and our own script averages over energy, so counts and shares are approximate.", "A shell's centre is the mean energy of the middle 80% of its filled states, over all its element's atoms, and its marks are the means around their 10% and 90% points. Its count includes its share of the bonds, so a formally empty shell has one too.", "What a shell has below the lowest energy that is counted, as in the 2s bands of N, O and F, is left out, so its count can be short.", "Energies are from the Fermi level, and states are counted down to −12 eV, or −17 for Sb 5s. A shell may have gaps between its marks, so its centre is a mean and needn't be a level. Weight in a distant band can pull a mark far out, and the centre too.", "Densities of states are of both spins, and are converged to about 5%, except beside narrow peaks and in dips. Those at the Fermi level are averaged over about 0.1 eV, so beside a steep edge they take in its tail.", "The rest of the states lies in shells that aren't named, such as most elements' outer s, or in no orbital, as between the atoms.", "These states are calculated without spin–orbit coupling, which would split I 5p and Sb 5p."], "caution": "The crystal's structure or ground state is in some doubt; see the notes after the results.", "values": {"filled_shells": {"Sb 5s": {"electrons_per_atom": 1.5, "centre_eV": -6.59, "lower_mark_eV": -9.9, "upper_mark_eV": -0.7}, "Sb 5p": {"electrons_per_atom": 1.5, "centre_eV": -3.95, "lower_mark_eV": -6.3, "upper_mark_eV": -0.9}, "O 2p": {"electrons_per_atom": 5.0, "centre_eV": -3.58, "lower_mark_eV": -7.5, "upper_mark_eV": -1.4}, "I 5p": {"electrons_per_atom": 5.2, "centre_eV": -1.8, "lower_mark_eV": -3.9, "upper_mark_eV": -0.7}}, "states_at_the_fermi_level_per_eV_per_atom": 0.25, "mean_states_per_eV_per_atom_in_ranges_from_the_fermi_level": {"−1.5 to 0 eV": 0.47, "−0.3 to 0 eV": 0.46, "0 to 0.3 eV": 0.3, "0 to 1.5 eV": 0.06}, "shares_at_the_fermi_level_percent": {"O 2p": 33, "I 5p": 27, "Sb 5s": 24, "Sb 5p": 14, "the rest": 2}, "states_at_the_fermi_level_per_eV_per_atom_of_its_element": {"Sb 5s": 0.17, "Sb 5p": 0.098, "O 2p": 0.15, "I 5p": 0.75}}, "structure": {"cell": {"a": 18.784, "b": 4.077, "c": 11.167, "beta": 109.09}, "sites": [["Sb", "4i", 0.0105, 0, 0.2333], ["Sb", "4i", 0.1892, 0, 0.8225], ["Sb", "4i", 0.2321, 0, 0.3409], ["Sb", "4i", 0.418, 0, 0.5164], ["O", "4i", 0.0737, 0, 0.4185], ["O", "4i", 0.083, 0, 0.7208], ["O", "4i", 0.2289, 0, 0.6773], ["O", "4i", 0.2974, 0, 0.2215], ["O", "4i", 0.3109, 0, 0.5091], ["O", "4i", 0.4681, 0, 0.7067], ["I", "4i", 0.3669, 0, 0.977]], "relaxed_in": "r²SCAN+rVV10", "starting_structure": "a calculated one from the Materials Project"}, "ground_state": {"method": "r²SCAN+rVV10", "program": "our DFT code", "energy_above_hull_meV_per_atom": 97, "magnetic_order": "none"}, "notes_on_the_results": {"notes": ["Within 1.5 eV of the Fermi level the density of states, per eV and atom and averaged over about 0.1 eV, is highest (0.80) at the lower end of that range. Within 1.5 eV of the Fermi level it is lowest (0.000) at the upper end of that range.", "The remaining notes are on the crystal's structure and ground state.", "The crystal's relaxation moved far from the starting structure.", "The ground state's Fermi level lies about 0.3 eV below a gap of about 2.9 eV, with 2 holes between them for every 22 atoms."]}, "run_times": {"this_property": ["Our DFT code, r²SCAN+rVV10 single point with density of states (22 atoms, 324 k-points, 2,023-point k-mesh for the density of states): 3.4 min on 16 vCPUs (AMD EPYC)."]}}